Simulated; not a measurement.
{"formula": "Hf3NiPd2GaAl2", "space_group": "Amm2", "property": "orbital make-up of the electronic states", "method": {"name": "r²SCAN, with Löwdin's projections of the states", "program": "our DFT code", "known_error": "In our tests on 61 crystals, our DFT code and VASP agreed within 0.05 eV on a centre and 1 point on a share nine times in ten, but another choice of orbitals often changes a share by 10 to 60% of itself, and typically moves a centre by 0.1 eV, or by 0.3 for an early metal's d and 0.7 for a metal's p."}, "notes": ["Our DFT code projects the states on free atoms' orbitals, made orthogonal by Löwdin's method, and our own script averages over energy, so counts and shares are approximate.", "A shell's centre is the mean energy of the middle 80% of its filled states, over all its element's atoms, and its marks are the means around their 10% and 90% points. Its count includes its share of the bonds, so a formally empty shell has one too.", "Energies are from the Fermi level, and states are counted down to −12 eV, or −17 for Hf 5d, Ga 4s, Ga 4p and Al 3p. A shell may have gaps between its marks, so its centre is a mean and needn't be a level. Weight in a distant band can pull a mark far out, and the centre too.", "Densities of states are of both spins, and are converged to about 5%, except beside narrow peaks and in dips. Those at the Fermi level are averaged over about 0.1 eV, so beside a steep edge they take in its tail.", "The rest of the states lies in shells that aren't named, such as most elements' outer s, or in no orbital, as between the atoms. Most metals' empty p shells aren't projected on, so their neighbours' counts and shares take in part of that weight.", "These states are calculated without spin–orbit coupling, which would split Hf 5d."], "structure": {"cell": {"a": 3.461, "b": 12.185, "c": 7.086}, "sites": [["Hf", "2a", 0, 0, 0], ["Hf", "4d", 0, 0.1956, 0.4051], ["Ni", "2a", 0, 0, 0.6024], ["Pd", "4e", 0.5, 0.1688, 0.101], ["Ga", "2b", 0.5, 0, 0.3519], ["Al", "4e", 0.5, 0.1221, 0.7282]], "relaxed_in": "r²SCAN", "starting_structure": "a calculated one from the Open Quantum Materials Database"}, "values": {"filled_shells": {"Hf 5d": {"electrons_per_atom": 2.9, "centre_eV": -2.71, "lower_mark_eV": -5.8, "upper_mark_eV": -0.5}, "Ni 3d": {"electrons_per_atom": 8.9, "centre_eV": -2.42, "lower_mark_eV": -3.5, "upper_mark_eV": -1.2}, "Pd 4d": {"electrons_per_atom": 9.1, "centre_eV": -4.37, "lower_mark_eV": -5.3, "upper_mark_eV": -2.9}, "Ga 4s": {"electrons_per_atom": 1.1, "centre_eV": -7.06, "lower_mark_eV": -9.4, "upper_mark_eV": -2.7}, "Ga 4p": {"electrons_per_atom": 2.5, "centre_eV": -3.18, "lower_mark_eV": -6.7, "upper_mark_eV": -0.7}, "Al 3p": {"electrons_per_atom": 2.4, "centre_eV": -3.18, "lower_mark_eV": -6.7, "upper_mark_eV": -0.6}}, "states_at_the_fermi_level_per_eV_per_atom": 0.24, "mean_states_per_eV_per_atom_in_ranges_from_the_fermi_level": {"−1.5 to 0 eV": 0.57, "−0.3 to 0 eV": 0.3, "0 to 0.3 eV": 0.34, "0 to 1.5 eV": 0.55}, "shares_at_the_fermi_level_percent": {"Hf 5d": 51, "Pd 4d": 11, "Al 3p": 10, "Ni 3d": 9, "Ga 4p": 5, "Ga 4s": 1, "the rest": 13}, "states_at_the_fermi_level_per_eV_per_atom_of_its_element": {"Hf 5d": 0.37, "Ni 3d": 0.2, "Pd 4d": 0.11, "Ga 4s": 0.016, "Ga 4p": 0.11, "Al 3p": 0.11}}, "ground_state": {"method": "r²SCAN", "program": "our DFT code", "energy_above_hull_meV_per_atom": 10, "magnetic_order": "none"}, "notes_on_the_results": {"notes": ["Within 1.5 eV of the Fermi level the density of states, per eV and atom and averaged over about 0.1 eV, is highest (0.92) at +1.05 eV. It stays above half of that from +0.68 to +1.43 eV. Within 1.5 eV of the Fermi level it is lowest (0.24) at the Fermi level."]}, "run_times": {"this_property": ["Our DFT code, r²SCAN single point with density of states (9 atoms, 360 k-points, 2,299-point k-mesh for the density of states): 49 s on 16 vCPUs (AMD EPYC)."]}}